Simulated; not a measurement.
{"formula": "EuZnB5O10", "space_group": "P2_1/c", "property": "orbital make-up of the electronic states", "method": {"name": "r²SCAN, with Löwdin's projections of the states", "program": "our DFT code", "known_error": "In our tests on 61 crystals, our DFT code and VASP agreed within 0.05 eV on a centre and 1 point on a share nine times in ten, but another choice of orbitals often changes a share by 10 to 60% of itself, and typically moves a centre by 0.1 eV, or by 0.3 for an early metal's d and 0.7 for a metal's p."}, "notes": ["Our DFT code projects the states on free atoms' orbitals, made orthogonal by Löwdin's method, and our own script averages over energy, so counts and shares are approximate.", "A shell's centre is the mean energy of the middle 80% of its filled states, over all its element's atoms, and its marks are the means around their 10% and 90% points. Its count includes its share of the bonds, so a formally empty shell has one too.", "What a shell has below the lowest energy that is counted, as in the 2s bands of N, O and F, is left out, so its count can be short.", "In our tests against measurement (in arXiv:1505.05245 and arXiv:2007.11150), r²SCAN put the d states of Zn and Cd 1.6 to 3.2 eV too high.", "Energies are from the valence-band top, and states are counted down to −12 eV, or −17 for Zn 3d. A shell may have gaps between its marks, so its centre is a mean and needn't be a level. Weight in a distant band can pull a mark far out, and the centre too.", "The shares of the highest filled and the lowest empty state are means over any states that are degenerate with them. Those within 0.3 eV can differ, since a flatter band nearby can outweigh that state.", "The rest of the states lies in shells that aren't named, such as most elements' outer s, or in no orbital, as between the atoms. Most metals' empty p shells aren't projected on, so their neighbours' counts and shares take in part of that weight.", "The d shell of Eu is wide enough to take in part of the neighbours' states, so its weight in the filled states can be too high.", "These states are calculated without spin–orbit coupling, which would split Eu 4f.", "The remaining notes are on the crystal's structure and ground state.", "r²SCAN puts Eu's filled 4f levels too high, which narrows the gap of a compound of divalent Eu or closes it, and its volume can be 5% too small. It also binds trivalent Eu too weakly, by about 0.6 eV for each Eu atom beyond its usual error, in our test against measurement.", "Beside the open 4f shell of trivalent Ce, Eu or Yb, the gap in r²SCAN usually opens at the 4f levels, and was 4 to 8 times too narrow in our tests on five oxides.", "r²SCAN can choose the wrong magnetic order, or give one to a crystal that really has none."], "caution": "The crystal's structure or ground state is in some doubt; see the notes after the results.", "values": {"filled_shells": {"Eu 5d": {"electrons_per_atom": 1.1, "centre_eV": -3.14, "lower_mark_eV": -6.3, "upper_mark_eV": -1.1}, "Eu 4f": {"electrons_per_atom": 6.2, "centre_eV": -0.89, "lower_mark_eV": -1.7, "upper_mark_eV": -0.2}, "Zn 3d": {"electrons_per_atom": 10.0, "centre_eV": -4.08, "lower_mark_eV": -5.3, "upper_mark_eV": -2.2}, "B 2p": {"electrons_per_atom": 1.1, "centre_eV": -5.36, "lower_mark_eV": -7.6, "upper_mark_eV": -2.4}, "O 2p": {"electrons_per_atom": 4.9, "centre_eV": -3.2, "lower_mark_eV": -7.3, "upper_mark_eV": -0.6}}, "shares_within_0.3_eV_of_the_valence_band_top_percent": {"O 2p": 64, "Eu 4f": 29, "Zn 3d": 4, "Eu 5d": 1, "B 2p": 1, "the rest": 2}, "shares_within_0.3_eV_of_the_conduction_band_bottom_percent": {"Eu 4f": 85, "O 2p": 13, "the rest": 2}, "shares_of_the_highest_filled_state_percent": {"O 2p": 62, "Eu 4f": 35, "Eu 5d": 1, "Zn 3d": 1, "the rest": 1}, "shares_of_the_lowest_empty_state_percent": {"Eu 4f": 91, "O 2p": 6, "the rest": 2}, "other_spins_edge_below_the_valence_band_top_eV": 0.15, "other_spins_edge_above_the_conduction_band_bottom_eV": 3.9, "top_and_bottom_have_opposite_spins": false}, "structure": {"cell": {"a": 8.659, "b": 7.607, "c": 12.462, "beta": 131.17}, "sites": [["Eu", "4e", 0.0489, 0.1835, 0.2384], ["Zn", "4e", 0.4832, 0.5883, 0.8749], ["B", "4e", 0.0905, 0.6738, 0.6063], ["B", "4e", 0.1519, 0.6002, 0.9976], ["B", "4e", 0.2751, 0.0304, 0.0542], ["B", "4e", 0.3452, 0.5766, 0.2604], ["B", "4e", 0.4805, 0.1875, 0.9139], ["O", "4e", 0.0248, 0.7273, 0.9824], ["O", "4e", 0.0887, 0.1043, 0.9174], ["O", "4e", 0.1157, 0.5506, 0.8794], ["O", "4e", 0.1988, 0.7092, 0.2314], ["O", "4e", 0.2365, 0.5302, 0.6483], ["O", "4e", 0.3124, 0.5348, 0.1293], ["O", "4e", 0.3175, 0.088, 0.8062], ["O", "4e", 0.3237, 0.6271, 0.5079], ["O", "4e", 0.4273, 0.1517, 0.4315], ["O", "4e", 0.4494, 0.1497, 0.1326]], "relaxed_in": "r²SCAN", "starting_structure": "a measured one from the Crystallography Open Database"}, "ground_state": {"method": "r²SCAN", "program": "our DFT code", "energy_above_hull_meV_per_atom": 0, "magnetic_order": "ferromagnetic", "kind_of_order_is_decided_in_this_method": false}, "notes_on_the_results": {"notes": ["The remaining notes are on the crystal's structure and ground state.", "Its Eu has a moment of about 6 μB, which marks it as trivalent, or nearly so. The real trivalent ion has no moment in its ground state, since its orbital moment, which is left out here, cancels its spin. r²SCAN also puts its one empty majority-spin 4f level at or just above the Fermi level, which closes any real gap or makes it far too narrow.", "The magnetic order is undecided, since the lowest states are too close to rank with confidence."]}, "run_times": {"this_property": ["Our DFT code, r²SCAN single point with density of states (68 atoms, 48 k-points, 336-point k-mesh for the density of states, spin-polarised): 11 min on 16 vCPUs (Intel Xeon)."]}}